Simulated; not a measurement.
{"formula": "InTiF5", "space_group": "Immm", "property": "quasiparticle band gap", "method": {"name": "G₀W₀ from r²SCAN, without phonons or spin–orbit coupling, but for the values that name the coupling", "program": "dft", "known_error": "We have no test on such halides, and in our tests on 47 oxides of early transition metals G₀W₀ from r²SCAN was 0.3 eV wider than the measured band gaps on average, and 1.2 above the edges of absorption."}, "notes": ["For the gap with spin–orbit coupling, each band edge is moved as the coupling moves it in r²SCAN.", "Excitons absorb light below this gap: in our calculations on halides by 0.1 eV in a network with a narrow gap, as in PbI₂, and by 0.5 to 2.3 eV where the gap is wide or the complexes are separate, as in NaCl, LiF and Cs₂TiBr₆.", "The DFT code gives the quasiparticle levels, and our own scripts extrapolate them in plane waves and k-points and interpolate them onto a denser mesh of k-points.", "Coordinates of k are in the reciprocal axes of the conventional cell."], "caution": "Some of these results are doubtful; see the notes after them.", "structure": {"cell": {"a": 3.913, "b": 7.67, "c": 8.95}, "sites": [["In", "2a", 0, 0, 0], ["Ti", "2c", 0.5, 0.5, 0], ["F", "2d", 0.5, 0, 0.5], ["F", "4h", 0, 0.2421, 0.5], ["F", "4i", 0, 0, 0.2949]], "relaxed_in": "r²SCAN+U (U = 1.4 eV on Ti)", "starting_structure": "a calculated one from the Alexandria database"}, "values": {"band_gap_eV": 4.37, "gap_type": "indirect", "valence_top_at": "zone-boundary point k = (0.5, 0, 0.5)", "conduction_bottom_at": "zone-boundary point k = (0, 0.5, 0.5)", "least_direct_gap_eV": 4.87, "least_direct_gap_at": "zone-boundary point k = (0.5, 0, 0.5)", "numerical_error_eV": 0.11, "quasiparticle_weight_at_valence_top": 0.79, "quasiparticle_weight_at_conduction_bottom": 0.7, "gap_between_the_same_states_in_r²SCAN_eV": 1.54, "gap_between_the_same_states_with_bare_exchange_eV": 12.0, "band_gap_with_spin_orbit_eV": 4.37, "least_direct_gap_with_spin_orbit_eV": 4.87}, "ground_state": {"method": "r²SCAN+U", "program": "dft", "energy_above_hull_meV_per_atom": 85, "band_gap_eV": 1.69, "magnetic_order": "none"}, "notes_on_the_results": {"notes": ["G₀W₀ starts from r²SCAN without the U, whose gap on this structure is 1.54 eV.", "On 45 k-points, with the screening and the empty bands cut off at 100 eV, G₀W₀'s gap is an unconverged 4.67 eV. Extrapolating the mesh, from 24 and 45 points, changes that by +0.02 eV. Extrapolating the basis, by runs with harder PAW files and cutoffs of up to 400 eV on a coarser mesh, and by a remainder that is fitted to higher cutoffs in small cells, changes it by −0.31 eV. An edge lies between the mesh's points, where the correction is interpolated. The numerical error is about ±0.11 eV, mostly from carrying the basis's effect from the coarser mesh to the edge states.", "G₀W₀ more than doubles r²SCAN's gap, so it depends more than usual on that start. In our tests on 14 such crystals, a start from HSE06 gave 0.1 to 1.3 eV more, with a median of 0.45.", "Spin–orbit coupling changes r²SCAN's gap by under 0.02 eV.", "The remaining notes are on the crystal's structure and ground state.", "The crystal's relaxation began in space group Imm2 with 7 atoms in the primitive cell, and ended within 0.03 Å of the higher symmetry of space group Immm."]}, "run_times": {"this_property": ["G₀W₀@r²SCAN quasiparticle energies with their ground state, 5 runs (7 atoms): from 15 s (3 k-points, 335 bands, 100 eV screening cutoff) to 93 s (3 k-points, 1,313 bands, 260 eV screening cutoff) on 4 vCPUs (Intel Xeon), summing to 4.0 min.", "G₀W₀@r²SCAN quasiparticle energies with their ground state (7 atoms, 3 k-points, 2,474 bands, 400 eV screening cutoff): 67 s on 16 vCPUs (Intel Xeon).", "r²SCAN+U single point with band energies (7 atoms, 320 k-points, bands at 16 k-points): 19 s on 4 vCPUs (Intel Xeon).", "r²SCAN single point, 2 runs (7 atoms): 6 s (81 k-points) and 11 s (320 k-points) on 4 vCPUs (AMD EPYC).", "r²SCAN single point with band energies, 3 runs (7 atoms, 81 k-points): from 9 s (bands at 34 k-points) to 14 s (bands at 102 k-points) on 4 vCPUs (AMD EPYC), summing to 33 s.", "r²SCAN+SOC single point with band energies (7 atoms, 81 k-points, with a search for the band edges over many further k-points): 13 s on 16 vCPUs (Intel Xeon).", "Together these used 42 vCPU-minutes."]}}